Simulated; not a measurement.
{"formula": "Sr5Al4", "space_group": "C2/m", "property": "relaxed structure and formation energy", "method": {"name": "r²SCAN", "program": "dft", "known_error": "On alloys and other crystals with few anions or none in our tests, it missed measured formation enthalpies by 0.05 eV per atom and volumes by 1.5% on average. Its competing phases and elements may have used any of our builds. Put on one zero, their energies agreed within 0.13 meV per atom in nine of ten, but about one magnetic run in fifty ended in another state."}, "notes": ["A learned potential took the relaxation's first steps, and DFT finished it. No distortion of lower symmetry was looked for, except any that an order of spins or orbitals brings, so the crystal may be unstable against one.", "The hull is built from a list of measured and predicted phases of these elements, in the same method. Most of those were relaxed by a learned potential and then loosely by DFT, which in a few left the potential's cell as it was.", "The states at the Fermi level are averaged over about 0.1 eV.", "A label such as Sr1 counts that element's sites, in the structure's order.", "The formation energy is relative to fcc Sr (ferromagnetic in r²SCAN, unlike the real metal; the moments lower that metal by about 8 meV per Sr atom) and fcc Al.", "Our list of phases has no other structure of this formula, so none was compared."], "structure": {"cell": {"a": 11.588, "b": 5.151, "c": 11.476, "beta": 113.33}, "sites": [["Sr", "2a", 0, 0, 0], ["Sr", "4i", 0.1089, 0, 0.3986], ["Sr", "4i", 0.2469, 0, 0.8269], ["Al", "4i", 0.4072, 0, 0.3833], ["Al", "4i", 0.445, 0, 0.1732]], "relaxed_in": "r²SCAN", "before_relaxation": {"source": "a calculated one from the Alexandria database", "space_group": "C2/m", "cell": {"a": 11.549, "b": 5.156, "c": 11.415, "beta": 113.16}, "sites": [["Sr", "2a", 0, 0, 0], ["Sr", "4i", 0.1092, 0, 0.3988], ["Sr", "4i", 0.2472, 0, 0.8258], ["Al", "4i", 0.4061, 0, 0.3836], ["Al", "4i", 0.4436, 0, 0.1703]]}}, "values": {"formation_energy_eV_per_atom": -0.169, "energy_above_hull_meV_per_atom": 64, "cohesive_energy_eV_per_atom": 2.76, "band_gap_eV": 0.0, "states_at_fermi_level_per_eV_per_atom": 0.67, "unenhanced_sommerfeld_coefficient_mJ_per_K2_per_mol_of_atoms": 1.59, "density_g_per_cm3": 2.88, "volume_Å3_per_atom": 34.94, "magnetic_order": "none", "dimensions_of_bonding": 3, "is_polar": false, "nearest_neighbours_Å": {"Al–Al": 2.62, "Sr–Al": 3.4}, "neighbours": {"Sr1": "4 Al at 3.46 Å and 8 Sr (4 at 3.82, 2 at 4.08 and 2 at 4.24 Å)", "Sr2": "7 Al at 3.44 to 3.65 Å and 8 Sr at 3.90 to 4.53 Å", "Sr3": "6 Al at 3.40 to 3.72 Å and 7 Sr at 3.82 to 4.53 Å", "Al1": "2 Al at 2.62 and 2.69 Å (124° apart) and 7 Sr at 3.44 to 3.65 Å", "Al2": "1 Al at 2.62 Å and 8 Sr at 3.40 to 3.72 Å"}, "lowest_mixture_of_other_formulas": [{"formula": "Sr8Al7", "space_group": "P2_13", "share_of_atoms": 0.952, "formation_energy_eV_per_atom": -0.244, "structure_is_from": "the Materials Project"}, {"formula": "Sr", "share_of_atoms": 0.048}], "energy_above_that_mixture_meV_per_atom": 64}, "notes_on_the_results": {"notes": ["No moments survive from a start with parallel spins."]}, "run_times": {"relaxation_and_ground_state": ["The learned potential PET-MAD, first guess at the structure, which DFT may not use (9 atoms): 13 s on 4 vCPUs (AMD EPYC).", "r²SCAN single point, 2 runs (9 atoms): 12 s (120 k-points, light settings) and 51 s (50 k-points, spin-polarised) on 4 vCPUs (Intel Xeon).", "r²SCAN single point, 2 runs (9 atoms): 7 s (120 k-points, spin-polarised, light settings) and 8 s (288 k-points) on 16 vCPUs (AMD EPYC).", "r²SCAN relaxation (9 atoms, 128 k-points, 6 steps): 13 s on 16 vCPUs (AMD EPYC).", "r²SCAN single point with band energies (9 atoms, 144 k-points, bands at 221 k-points): 9 s on 16 vCPUs (AMD EPYC).", "Together these used 15 vCPU-minutes."]}}